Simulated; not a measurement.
{"formula": "MgZnS2", "space_group": "I-42d", "property": "dielectric response", "method": {"name": "r²SCAN perturbation theory, at 0 K", "program": "dft", "known_error": "In our tests against measurements, in r²SCAN, electronic permittivities of main-group and closed-shell compounds were typically 4% too high (65 crystals), and static ones under 20 were 4% off (85, mostly measured at room temperature)."}, "notes": ["The indices and the reflectance, at normal incidence, hold well below the gap and above the vibrations, and the polarisability is by Clausius and Mossotti's relation. A single permittivity is a mean over directions, and the single index and the reflectance follow from the mean electronic permittivity. The principal indices are listed lowest first, and the birefringence is their spread.", "Tensors have x along a and y in the plane of a and b, and a Born tensor is that of the atom at its site's listed position, with a row for each direction of the field.", "The listed frequencies are harmonic, at Γ and transverse, with each degenerate set given once. Stability away from Γ wasn't calculated.", "The static permittivity is for a cell that keeps its shape, so it leaves out any part from a piezoelectric strain.", "The remaining notes are on the crystal's structure and ground state.", "The gap in r²SCAN is typically 20 to 30% too narrow, by our tests."], "structure": {"cell": {"a": 5.538, "c": 11.008}, "sites": [["Mg", "4a", 0, 0, 0], ["Zn", "4b", 0, 0, 0.5], ["S", "8d", 0.2652, 0.25, 0.125]], "relaxed_in": "r²SCAN", "starting_structure": "a calculated one from the Alexandria database"}, "values": {"static_permittivity": 7.35, "electronic_permittivity": 4.5, "ionic_permittivity": 2.84, "refractive_index": 2.12, "principal_refractive_indices": [2.117, 2.117, 2.133], "birefringence": 0.016, "reflectance_below_the_gap": 0.129, "electronic_polarisability_Å3_per_formula_unit": 10.9, "static_permittivity_tensor": [[7.31, 0, 0], [0, 7.31, 0], [0, 0, 7.42]], "electronic_permittivity_tensor": [[4.48, 0, 0], [0, 4.48, 0], [0, 0, 4.55]], "born_charges_e": [{"site": "Mg", "mean": 1.93, "tensor": [[1.99, 0.12, 0], [-0.12, 1.99, 0], [0, 0, 1.82]]}, {"site": "Zn", "mean": 1.96, "tensor": [[1.9, -0.13, 0], [0.13, 1.9, 0], [0, 0, 2.07]]}, {"site": "S", "mean": -1.95, "tensor": [[-1.94, 0, 0], [0, -1.95, 0.16], [0, 0.13, -1.95]]}], "infrared_active_frequencies_cm-1": [103, 125, 146, 229, 289, 291, 336, 347, 351], "permittivity_that_each_adds": [0.0, 0.06, 0.06, 0.25, 0.62, 0.68, 0.5, 0.45, 0.22], "other_optical_frequencies_cm-1": [123, 266, 282, 288, 310, 356], "highest_polar_longitudinal_frequency_cm-1": 408}, "ground_state": {"method": "r²SCAN", "program": "dft", "energy_above_hull_meV_per_atom": 27, "magnetic_order": "none"}, "notes_on_the_results": {"notes": ["Of the 2.84 that the ions add to the mean permittivity, 0.68 comes from the vibration at 291 cm⁻¹ (kinetic energy 72% S and 19% Zn), 0.62 from that at 289 cm⁻¹ (79% S and 16% Zn) and 0.50 from that at 336 cm⁻¹ (57% Mg and 42% S). The lowest vibration that adds 0.1 or more is at 229 cm⁻¹ (48% Zn, 29% S and 23% Mg), and adds 0.25. The polar vibrations' mean frequency, weighted by what each adds and taken over inverse squares, is 290 cm⁻¹. That leaves out those under 146 cm⁻¹, which together add only 0.06.", "The lowest optical vibration's kinetic energy is 70% Zn and 20% S, and the highest one's 51% Mg and 49% S."]}, "run_times": {"this_property": ["r²SCAN DFPT Γ-point phonons, permittivity and Born charges with their ground state (8 atoms, 75 k-points, further k-points of its own for the field's response): 22 s on 16 vCPUs (Intel Xeon)."]}}